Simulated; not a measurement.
{"formula": "K4CaMn3F12", "space_group": "Im-3m", "property": "Bader charges", "method": {"name": "r²SCAN+U (U = 1.7 eV on Mn), with Bader's analysis of the density", "program": "our DFT code", "known_error": "In our tests on over 100 crystals, our DFT code's and VASP's mean charges of an element differed by 0.01 e in the median, and by about 0.3 e at most, in perchlorates, where our DFT code's match a calculation with all the electrons."}, "notes": ["A Bader charge is not an oxidation state: in a salt it's usually smaller, and in an alloy it also counts how the atoms share the space.", "Our own script averages the atoms' charges, and gives any maximum of the density on a bond between two like atoms of a non-metal or metalloid to those atoms.", "The remaining notes are on the crystal's structure and ground state.", "In our tests on five chlorides and bromides, the gap in r²SCAN with a U was up to 1.5 eV too narrow. We have tested no fluoride, whose gap may be several eV too narrow.", "r²SCAN+U can choose the wrong magnetic order, or give one to a crystal that really has none."], "values": {"mean_charges_e": {"K": 0.9, "Ca": 1.65, "Mn": 1.64, "F": -0.85}, "mean_basin_volumes_Å3": {"K": 19.8, "Ca": 10.8, "Mn": 9.6, "F": 15.7}}, "structure": {"cell": {"a": 8.5}, "sites": [["K", "8c", 0.25, 0.25, 0.25], ["Ca", "2a", 0, 0, 0], ["Mn", "6b", 0, 0.5, 0.5], ["F", "12d", 0.25, 0, 0.5], ["F", "12e", 0.2572, 0, 0]], "relaxed_in": "r²SCAN+U (U = 1.7 eV on Mn)", "starting_structure": "a calculated one from the Alexandria database"}, "ground_state": {"method": "r²SCAN+U", "program": "our DFT code", "energy_above_hull_meV_per_atom": 12, "magnetic_order": "antiferromagnetic"}, "run_times": {"this_property": ["Our DFT code, r²SCAN+U single point with Bader charges (40 atoms, 54 k-points, spin-polarised): 12 s on 16 vCPUs (AMD EPYC)."]}}